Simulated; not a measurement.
{"formula": "BaCuAl", "space_group": "Pnma", "property": "plasma frequency and Fermi velocity", "method": {"name": "r²SCAN", "program": "The DFT code and BoltzTraP2 26.3.1", "known_error": "In our tests on 28 metals, its plasma frequencies missed the measured ones by 13% in the median and were mostly too high, most of all in the magnets Fe and FeSn, at 1.7 and 2.6 times the measured."}, "notes": ["BoltzTraP2 interpolated the bands from 300 irreducible k-points. The sums over the Fermi surface are at 300 K, without spin–orbit coupling. The plasma frequency is Drude's, unscreened. All electrons are taken to have one mean free path λ, which isn't calculated. Correlations that make electrons heavier are left out."], "caution": "The crystal's structure or ground state is in some doubt; see the notes after the results.", "structure": {"cell": {"a": 7.531, "b": 4.342, "c": 10.116}, "sites": [["Ba", "4c", 0.0401, 0.25, 0.1808], ["Cu", "4c", 0.3074, 0.25, 0.9235], ["Al", "4c", 0.1225, 0.25, 0.5233]], "relaxed_in": "r²SCAN", "starting_structure": "a calculated one from the Alexandria database"}, "values": {"plasma_frequency_eV": 2.41, "rms_fermi_velocity_1e5_m_per_s": 3.82, "resistivity_times_mean_free_path_1e-16_ohm_m2": 35.4, "lowest_plasma_frequency_eV": 1.64, "highest_plasma_frequency_eV": 3.08, "resistivity_times_mean_free_path_along_best_axis_1e-16_ohm_m2": 24.1, "resistivity_times_mean_free_path_along_worst_axis_1e-16_ohm_m2": 63.0}, "ground_state": {"method": "r²SCAN", "program": "dft", "energy_above_hull_meV_per_atom": 80, "magnetic_order": "none"}, "notes_on_the_results": {"notes": ["The plasma frequency is 3.08 eV along b, 2.29 along c and 1.64 along a, with a root mean square of 2.41. On their own k-mesh, these sums have 0.42 states per eV and atom at the Fermi level.", "The resistivity times λ is 24.1 × 10⁻¹⁶ Ω m² along b, 36.6 along c and 63.0 along a, with a harmonic mean of 35.4.", "The remaining notes are on the crystal's structure and ground state.", "Another structure of this formula, one from Alexandria in space group P4/nmm, lies 36 meV per atom below the crystal."]}, "run_times": {"this_property": ["r²SCAN single point with band energies, 5 runs (12 atoms, 144 k-points): from 6 s (bands at 50 k-points) to 30 s (bands at 320 k-points) on 16 vCPUs, summing to 1.8 min.", "BoltzTraP2, band interpolation and Boltzmann transport, 3 runs (12 atoms, 8 bands): from 3 s (50 irreducible k-points) to 3 s (300 irreducible k-points) on 4 vCPUs (AMD EPYC), summing to 9 s.", "Together these used 30 vCPU-minutes."]}}